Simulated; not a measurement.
{"formula": "BiIn2GaS6", "space_group": "C2/c", "property": "refractive index and optical absorption", "method": {"name": "r²SCAN+rVV10 by independent particles, moved to HSE06's gap, without excitons, local fields, phonons or spin–orbit coupling", "program": "dft", "known_error": "In our tests on 54 crystals with direct gaps over 1.2 eV, it missed the refractive index measured below the gap by 3% on average, while Abbe numbers were about a quarter too high, and absorption near the edge was often only half the measured."}, "notes": ["If p, d or f levels of Bi form a band edge, spin–orbit coupling mixes them, which can brighten a weak or forbidden transition, though not one that parity forbids, and can shrink the spread between polarisations.", "The onsets share the error of HSE06's gap. In our tests on 56 compounds of Tl, Pb or Bi, HSE06 without spin–orbit coupling missed the measured gap by 0.5 eV on average, and was usually too wide.", "The remaining notes are on the crystal's structure and ground state.", "Without spin–orbit coupling, the gap in r²SCAN+rVV10 of a compound of Pb, Bi or Po can be far wider than the real one, as it is in PbTe and Bi₂Te₃.", "With spin–orbit coupling a gap in r²SCAN+rVV10 is usually too narrow, so it needn't be nearer the real one than the gap without."], "caution": "Some of these results are doubtful; see the notes after them.", "structure": {"cell": {"a": 12, "b": 13.015, "c": 6.919, "beta": 112.36}, "sites": [["Bi", "4e", 0, 0.0993, 0.25], ["In", "8f", 0.1201, 0.4141, 0.1547], ["Ga", "4e", 0, 0.8226, 0.25], ["S", "8f", 0.1197, 0.4108, 0.5166], ["S", "8f", 0.1295, 0.2307, 0.0681], ["S", "8f", 0.1307, 0.0661, 0.6771]], "relaxed_in": "r²SCAN+rVV10", "starting_structure": "a calculated one from the Alexandria database"}, "values": {"refractive_index_at_long_wavelengths": 2.64, "electronic_permittivity": 6.97, "refractive_index_at_589_nm": 2.89, "refractive_index_at_589_nm_by_polarisation": {"at 38° from a": 2.81, "along b": 2.88, "at 16° from c": 2.97}, "birefringence_at_long_wavelengths": 0.106, "birefringence_at_589_nm": 0.156, "abbe_number": null, "onset_of_direct_absorption_at_1_per_μm_eV": 2.75, "onset_above_band_gap_eV": 0.55, "onset_of_direct_absorption_at_10_per_μm_eV": 2.96, "direct_absorption_at_589_nm_per_μm": 0, "efficiency_of_an_ideal_solar_cell_0.5_μm_thick_by_direct_absorption_percent": 7.4}, "ground_state": {"method": "r²SCAN+rVV10", "program": "dft", "energy_above_hull_meV_per_atom": 92, "magnetic_order": "none"}, "notes_on_the_results": {"notes": ["Every transition is moved up by 0.48 eV, which makes the least direct gap 2.31 eV, as in HSE06. The band gap in HSE06 is 2.20 eV, and without phonons nothing is absorbed between the two.", "The transition across r²SCAN+rVV10's least direct gap, at Γ, is forbidden or nearly so: its Kane energy 2|p|²/m is under 0.01 eV. The first transition at that point whose mean Kane energy is 1 eV or more lies 1.23 eV higher.", "Direct absorption that is under 1 per μm, but can still matter in a thick piece, begins at the least direct gap of 2.31 eV.", "Some polarisation reaches 1 per μm at 2.67 eV, and at 2.83 eV all of them do, a spread of 0.16 eV. The first polarisation lies at 8° from a and the last at 53° from c, 67° apart.", "Up to 9 eV, the mean ε₂, smoothed by 0.1 eV, has a peak of 9.3 at 4.5 eV.", "The mean index rises by 0.2747 from 656 to 486 nm, for an Abbe number of 6.9, which doesn't count, since the crystal absorbs at or near those wavelengths.", "Sunlight (AM1.5G) offers 10.6 mA/cm² above the band gap of 2.20 eV, of which a film 500 nm thick on a mirror, with no reflection at its front, absorbs 4.3 by direct transitions. With only the radiative loss of a perfect absorber with that gap, a film's efficiency would be 7.4%.", "Spin–orbit coupling, which is left out, narrows the least direct gap by 0.31 eV, and may move the onsets by as much. The absorption at 589 nm could then be much stronger. A solar cell's efficiency could be far from this one.", "The remaining notes are on the crystal's structure and ground state.", "The crystal lies 92 meV per atom above another structure of this formula, one from the Materials Project in space group P2_1/m."]}, "run_times": {"this_property": ["HSE06 single point with band energies (20 atoms, 24 k-points, bands at 6 k-points): 27 s on 32 vCPUs (AMD EPYC).", "r²SCAN+rVV10 single point with independent-particle optics (20 atoms, 36 k-points, 181 bands, k·p interpolation between the k-points): 33 s on 16 vCPUs (AMD EPYC).", "r²SCAN+rVV10 single point with independent-particle optics (20 atoms, 36 k-points, 1 k-point for the optics, 35 empty bands): 21 s on 16 vCPUs (AMD EPYC).", "Together these used 29 vCPU-minutes."]}}